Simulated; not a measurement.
{"material": "rutile TiO₂ with 1 Sc for Ti and 1 Sb for Ti in 16 formula units, in the lowest arrangement found, stress-free", "wanted": "its energy against competing phases", "series": ["rutile TiO₂ with 1 M for Ti and 1 Sb for Ti in 16 formula units, in the lowest arrangement found, stress-free: M changes", "rutile TiO₂ with 1 Sc for Ti in 16 formula units, made neutral, in the lowest arrangement found, stress-free: what makes it neutral changes", "rutile TiO₂ with 1 Sc for Ti and 1 M for Ti in 16 formula units, in the lowest arrangement found, stress-free: M changes", "rutile TiO₂ with n times 1 Sc for Ti and 1 Sb for Ti, in the lowest arrangement found, stress-free: the share changes"], "method": "Plane-wave PAW DFT in VASP 6.6.1 (a patched build, r10), at 0 K and without spin, in a neutral periodic cell, Ti₁₄ScSbO₃₂. It has a cutoff of 600 eV, mostly the GW potentials, a correction for Pulay stress, and 8 k-points, moved a quarter of a step off Γ. The learned potential PET-MAD relaxed all 6 distinct arrangements of the added and missing atoms. It then searched for distortions from 190 shaken starts, and PBEsol relaxed its lowest 6 minima and went on from the lowest. The arrangements had two searches, of which the second and longer favoured symmetric ones, and replaced the first only if PBEsol put it 3 meV per formula unit lower. Each functional relaxed the atoms and the lattice itself, and went on downhill wherever a vibration at Γ was unstable, alone or with a strain, whose stiffness was taken from the learned potential. So only distortions with this cell's period were tried. Each other phase has its own search and relaxations, in a cell and on a k-mesh of its own. The α-PbO₂-type cell had no test of its vibrations in DFT. HSE06's energies are for the r²SCAN+rVV10 structures, as PBEsol's on a fine k-mesh plus the hybrid's change from it on a coarse one.", "definitions": "A formula unit is that of the undoped host, TiO₂, with its share of any added or missing atoms. Energies have no zero-point or thermal part, and no surfaces. A cell's framework is the bonds of the cations on Ti's sites, up to 1.3 times each one's mean length. The cell counts as its phase while it keeps most of the ideal framework's bonds, gains few others, and keeps roughly its shape, so it may be tilted, distorted, or rebuilt around a dopant. Coordinations are Hoppe's effective ones.", "known_errors": ["Against measurements, where the first method is judged by marks that were set beforehand.", "The enthalpy from undoped rutile to anatase, brookite and α-PbO₂-type TiO₂, in r²SCAN+rVV10, PBEsol, the LDA and HSE06: 3 changes are off by 169%, 287%, 240% and 305% of their mean size (mark 50%); the sign is right in 0, 0, 0 and 0 of 3 (mark 100%). That misses.", "Every method here puts undoped anatase, brookite and α-PbO₂-type TiO₂ below rutile, though all three are measured to lie above it.", "In four cases, finer k-meshes moved these energies by up to 1.5 meV per formula unit (6% of that difference), and HSE06's by up to 4 meV (1% of that one).", "A doped cell is one arrangement, and not an average over them. So the arrangement, and the cell's shape, can decide the sign of a change, and of a trend with the share.", "The learned potential slightly favours polar forms. Of the first 135 cells that were searched again from another seed, two ended lower, by 1 and 4 meV per formula unit. "], "the anatase phase's energy over the rutile one's, in meV per formula unit": {"r²SCAN+rVV10": 20.3, "PBEsol": -41.0, "LDA": -12.2, "HSE06": -69.6, "methods_agree_on_the_sign": "no"}, "the α-PbO₂-type phase's energy over the rutile one's, in meV per formula unit": {"r²SCAN+rVV10": -25.8, "PBEsol": -22.7, "LDA": -29.9, "HSE06": -8.7, "methods_agree_on_the_sign": "yes"}, "changes": {"from": "rutile TiO₂, stress-free", "the anatase phase's energy over the rutile one's, in meV per formula unit": {"r²SCAN+rVV10": 24.6, "PBEsol": 21.8, "LDA": 22.4, "HSE06": 21.7, "methods_agree_on_the_sign": "yes"}, "the α-PbO₂-type phase's energy over the rutile one's, in meV per formula unit": {"r²SCAN+rVV10": 0.8, "PBEsol": -0.3, "LDA": -1.4, "HSE06": -2.5, "methods_agree_on_the_sign": "too close to tell"}}, "each_phase_in_r²SCAN+rVV10": {"rutile": {"space_group": "Fmm2", "a_b_c_A": [4.603, 4.603, 2.98], "volume_per_formula_unit_A3": 31.57, "mean_bond_A_and_coordination": {"Ti": [1.956, 5.9], "Sb": [1.971, 6.0], "Sc": [2.065, 6.0]}, "framework's_bonds": {"ideal": 96, "lost": 0, "new": 0}, "largest_shift_from_an_ideal_site_A": 0.12, "HSE06_gap_eV": 3.44}, "anatase": {"space_group": "Pm", "a_b_c_A": [3.793, 3.796, 9.627], "volume_per_formula_unit_A3": 34.65, "mean_bond_A_and_coordination": {"Ti": [1.947, 5.9], "Sb": [1.964, 6.0], "Sc": [2.055, 5.9]}, "framework's_bonds": {"ideal": 96, "lost": 0, "new": 0}, "largest_shift_from_an_ideal_site_A": 0.13, "HSE06_gap_eV": 3.81}, "α-PbO₂-type": {"space_group": "P1", "a_b_c_A": [4.56, 5.522, 4.923], "volume_per_formula_unit_A3": 30.99, "mean_bond_A_and_coordination": {"Ti": [1.94, 5.5], "Sb": [1.984, 6.0], "Sc": [2.076, 5.9]}, "framework's_bonds": {"ideal": 96, "lost": 0, "new": 0}, "largest_shift_from_an_ideal_site_A": 0.16, "HSE06_gap_eV": 4.08}}, "run_times": ["a search with the learned potential PET-MAD, 3 runs (48 atoms): 198 to 292 s each on 16 vCPUs (Intel Xeon).", "a search with the learned potential PET-MAD, 3 runs (48 atoms): 299 to 314 s each on 32 vCPUs (AMD EPYC, Intel Xeon).", "PBEsol relaxation in VASP, 21 runs (48 atoms): 166 to 1,205 s each on 32 vCPUs (AMD EPYC, Intel Xeon).", "PBEsol forces on displaced atoms in VASP, 15 runs (48 atoms): 1,352 to 3,134 s each on 32 vCPUs (AMD EPYC, Intel Xeon).", "r²SCAN+rVV10 relaxation in VASP, 4 runs (48 atoms): 602 to 2,224 s each on 32 vCPUs (AMD EPYC).", "PBEsol permittivity and Born charges by perturbation theory in VASP, 3 runs (48 atoms): 2,817 to 4,166 s each on 32 vCPUs (AMD EPYC, Intel Xeon).", "r²SCAN+rVV10 forces on displaced atoms in VASP, 12 runs (48 atoms): 1,228 to 2,141 s each on 32 vCPUs (AMD EPYC, Intel Xeon).", "r²SCAN+rVV10 relaxation under constant forces in VASP, 4 runs (48 atoms): 2,166 to 2,561 s each on 32 vCPUs (AMD EPYC, Intel Xeon).", "r²SCAN+rVV10 levels on a fine mesh in VASP (48 atoms): 1,248 s on 32 vCPUs (AMD EPYC).", "PBEsol relaxation under constant forces in VASP, 4 runs (48 atoms): 664 to 1,399 s each on 32 vCPUs (AMD EPYC, Intel Xeon).", "PBEsol levels on a fine mesh in VASP, 4 runs (48 atoms): 681 to 2,373 s each on 32 vCPUs (AMD EPYC, Intel Xeon).", "LDA relaxation in VASP, 4 runs (48 atoms): 189 to 1,339 s each on 32 vCPUs (AMD EPYC).", "LDA forces on displaced atoms in VASP, 5 runs (48 atoms): 211 to 2,651 s each on 32 vCPUs (AMD EPYC, Intel Xeon).", "LDA permittivity and Born charges by perturbation theory in VASP (48 atoms): 3,168 s on 32 vCPUs (AMD EPYC).", "LDA relaxation under constant forces in VASP (48 atoms): 714 s on 32 vCPUs (AMD EPYC).", "LDA levels on a fine mesh in VASP (48 atoms): 750 s on 32 vCPUs (AMD EPYC).", "HSE06 single point in VASP, 3 runs (48 atoms): 1,209 to 2,284 s each on 32 vCPUs (AMD EPYC).", "dielectric-dependent hybrid single point in VASP (48 atoms): 1,973 s on 32 vCPUs (Intel Xeon)."]}